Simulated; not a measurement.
{"formula": "BiFeO3", "space_group": "Pnma", "property": "shifts of the vibrations at Γ with pressure", "method": {"name": "harmonic modes at Γ, from force constants by displacements in r²SCAN+U, in cells with 2% less and more volume, with the shape and atoms relaxed, in the same magnetic order", "program": "The DFT code, with our own scripts for the modes and their slopes", "known_error": "We haven't tested a magnet's slopes against measurement, but in 14 insulators without moments, half of 62 measured slopes, all under 10 cm⁻¹ per GPa, were met within 0.4."}, "notes": ["A Grüneisen parameter is −d ln ν/d ln V, and a slope is that times the frequency over the bulk modulus, both at zero pressure and 0 K.", "A line whose frequency is imaginary or zero is given no shift.", "In our tests, two codes' Grüneisen parameters differed by up to 0.15 for lines above 170 cm⁻¹, and mostly by up to 0.4 for those from 90 to 150, and none under 90 was compared. For a line near 90 cm⁻¹ that pressure softens fast, they were −5.9 and −4.4.", "Polar modes are taken at their transverse frequencies.", "A negative frequency is an imaginary one.", "Wavevectors q are in the reciprocal axes of the conventional cell.", "The vibrations are calculated without spin–orbit coupling, which can shift them with such heavy atoms.", "The remaining notes are on the crystal's structure and ground state.", "A real form can lie above another if it is made at high pressure or temperature. DFT can also misrank two forms, as r²SCAN puts rutile above anatase, and hcp Co above bcc.", "In our tests on oxides, the gap in r²SCAN with a U missed measured ones by 0.5 eV on average, and was about as often too wide as too narrow.", "With spin–orbit coupling a gap in r²SCAN+U is usually too narrow, so it needn't be nearer the real one than the gap without.", "r²SCAN+U can choose the wrong magnetic order, or give one to a crystal that really has none."], "caution": "Some of these results are doubtful; see the notes after them.", "values": {"highest_mode_slope_cm-1_per_GPa": 5.8, "highest_mode_gruneisen_parameter": 1.7, "least_gruneisen_parameter_of_modes_from_50_cm-1": 0.7, "modes": [{"frequency_cm-1": -25, "symmetry": "B2u", "allowed_in": "infrared", "gruneisen_parameter": null, "slope_cm-1_per_GPa": null, "kinetic_energy_and_motion": "O 64%, Bi 25%"}, {"frequency_cm-1": 53, "symmetry": "B3g", "allowed_in": "Raman", "gruneisen_parameter": 10.8, "slope_cm-1_per_GPa": 3.2, "kinetic_energy_and_motion": "Bi 91%"}, {"frequency_cm-1": 56, "symmetry": "Au", "allowed_in": "neither Raman nor infrared", "gruneisen_parameter": 3.1, "slope_cm-1_per_GPa": 1.0, "kinetic_energy_and_motion": "Bi 98%"}, {"frequency_cm-1": 63, "symmetry": "B1u", "allowed_in": "infrared", "gruneisen_parameter": 7.5, "slope_cm-1_per_GPa": 2.6, "kinetic_energy_and_motion": "Bi 77%"}, {"frequency_cm-1": 71, "symmetry": "B2g", "allowed_in": "Raman", "gruneisen_parameter": 3.5, "slope_cm-1_per_GPa": 1.4, "kinetic_energy_and_motion": "Bi 99%"}, {"frequency_cm-1": 73, "symmetry": "Ag", "allowed_in": "Raman", "gruneisen_parameter": 2.4, "slope_cm-1_per_GPa": 1.0, "kinetic_energy_and_motion": "Bi 100%"}, {"frequency_cm-1": 74, "symmetry": "B3u", "allowed_in": "infrared", "gruneisen_parameter": 3.0, "slope_cm-1_per_GPa": 1.2, "kinetic_energy_and_motion": "Bi 83%, Fe 15%"}, {"frequency_cm-1": 87, "symmetry": "B1u", "allowed_in": "infrared", "gruneisen_parameter": 5.2, "slope_cm-1_per_GPa": 2.5, "kinetic_energy_and_motion": "O 54%, Bi 35%"}, {"frequency_cm-1": 95, "symmetry": "Ag", "allowed_in": "Raman", "gruneisen_parameter": 2.5, "slope_cm-1_per_GPa": 1.3, "kinetic_energy_and_motion": "Bi 91%"}, {"frequency_cm-1": 106, "symmetry": "B3u", "allowed_in": "infrared", "gruneisen_parameter": 4.9, "slope_cm-1_per_GPa": 2.8, "kinetic_energy_and_motion": "O 53%, Bi 29%, Fe 19%"}, {"frequency_cm-1": 107, "symmetry": "B2g", "allowed_in": "Raman", "gruneisen_parameter": 1.7, "slope_cm-1_per_GPa": 1.0, "kinetic_energy_and_motion": "Bi 98%"}, {"frequency_cm-1": 130, "symmetry": "B1g", "allowed_in": "Raman", "gruneisen_parameter": 1.9, "slope_cm-1_per_GPa": 1.4, "kinetic_energy_and_motion": "Bi 93%"}, {"frequency_cm-1": 139, "symmetry": "Au", "allowed_in": "neither Raman nor infrared", "gruneisen_parameter": 2.0, "slope_cm-1_per_GPa": 1.5, "kinetic_energy_and_motion": "O 51%, Fe 48%"}, {"frequency_cm-1": 162, "symmetry": "B2u", "allowed_in": "infrared", "gruneisen_parameter": 1.2, "slope_cm-1_per_GPa": 1.1, "kinetic_energy_and_motion": "Fe 85%"}, {"frequency_cm-1": 191, "symmetry": "Au", "allowed_in": "neither Raman nor infrared", "gruneisen_parameter": 1.12, "slope_cm-1_per_GPa": 1.2, "kinetic_energy_and_motion": "Fe 94%"}, {"frequency_cm-1": 195, "symmetry": "B1g", "allowed_in": "Raman", "gruneisen_parameter": 1.04, "slope_cm-1_per_GPa": 1.1, "kinetic_energy_and_motion": "O 98%"}, {"frequency_cm-1": 205, "symmetry": "B1u", "allowed_in": "infrared", "gruneisen_parameter": 1.23, "slope_cm-1_per_GPa": 1.4, "kinetic_energy_and_motion": "O 79%, Fe 21%"}, {"frequency_cm-1": 210, "symmetry": "B3u", "allowed_in": "infrared", "gruneisen_parameter": 2.62, "slope_cm-1_per_GPa": 3.0, "kinetic_energy_and_motion": "Fe 62%, O 36%"}, {"frequency_cm-1": 222, "symmetry": "Ag", "allowed_in": "Raman", "gruneisen_parameter": 0.73, "slope_cm-1_per_GPa": 0.9, "kinetic_energy_and_motion": "O 93%"}, {"frequency_cm-1": 224, "symmetry": "Au", "allowed_in": "neither Raman nor infrared", "gruneisen_parameter": 1.65, "slope_cm-1_per_GPa": 2.0, "kinetic_energy_and_motion": "O 57%, Fe 43%"}, {"frequency_cm-1": 225, "symmetry": "B1u", "allowed_in": "infrared", "gruneisen_parameter": 1.37, "slope_cm-1_per_GPa": 1.7, "kinetic_energy_and_motion": "Fe 62%, O 33%"}, {"frequency_cm-1": 243, "symmetry": "B2g", "allowed_in": "Raman", "gruneisen_parameter": 0.7, "slope_cm-1_per_GPa": 0.9, "kinetic_energy_and_motion": "O 99%"}, {"frequency_cm-1": 243, "symmetry": "B2u", "allowed_in": "infrared", "gruneisen_parameter": 1.3, "slope_cm-1_per_GPa": 1.8, "kinetic_energy_and_motion": "Fe 71%, O 25%"}, {"frequency_cm-1": 245, "symmetry": "B3u", "allowed_in": "infrared", "gruneisen_parameter": 2.1, "slope_cm-1_per_GPa": 2.9, "kinetic_energy_and_motion": "O 50%, Fe 50%"}, {"frequency_cm-1": 269, "symmetry": "B3g", "allowed_in": "Raman", "gruneisen_parameter": 0.75, "slope_cm-1_per_GPa": 1.1, "kinetic_energy_and_motion": "O 91%"}, {"frequency_cm-1": 278, "symmetry": "B2u", "allowed_in": "infrared", "gruneisen_parameter": 1.55, "slope_cm-1_per_GPa": 2.4, "kinetic_energy_and_motion": "Fe 95%"}, {"frequency_cm-1": 281, "symmetry": "B3u", "allowed_in": "infrared", "gruneisen_parameter": 1.51, "slope_cm-1_per_GPa": 2.4, "kinetic_energy_and_motion": "Fe 61%, O 30%"}, {"frequency_cm-1": 284, "symmetry": "Au", "allowed_in": "neither Raman nor infrared", "gruneisen_parameter": 1.35, "slope_cm-1_per_GPa": 2.1, "kinetic_energy_and_motion": "O 58%, Fe 42%"}, {"frequency_cm-1": 287, "symmetry": "B1u", "allowed_in": "infrared", "gruneisen_parameter": 1.24, "slope_cm-1_per_GPa": 2.0, "kinetic_energy_and_motion": "Fe 74%, O 21%"}, {"frequency_cm-1": 289, "symmetry": "Au", "allowed_in": "neither Raman nor infrared", "gruneisen_parameter": 2.28, "slope_cm-1_per_GPa": 3.6, "kinetic_energy_and_motion": "Fe 64%, O 35%; stretches Fe–O"}, {"frequency_cm-1": 289, "symmetry": "Ag", "allowed_in": "Raman", "gruneisen_parameter": 0.74, "slope_cm-1_per_GPa": 1.2, "kinetic_energy_and_motion": "O 99%"}, {"frequency_cm-1": 304, "symmetry": "B1u", "allowed_in": "infrared", "gruneisen_parameter": 1.58, "slope_cm-1_per_GPa": 2.7, "kinetic_energy_and_motion": "Fe 86%"}, {"frequency_cm-1": 309, "symmetry": "B2g", "allowed_in": "Raman", "gruneisen_parameter": 0.87, "slope_cm-1_per_GPa": 1.5, "kinetic_energy_and_motion": "O 99%"}, {"frequency_cm-1": 311, "symmetry": "B2u", "allowed_in": "infrared", "gruneisen_parameter": 2.6, "slope_cm-1_per_GPa": 4.5, "kinetic_energy_and_motion": "O 85%; stretches Fe–O"}, {"frequency_cm-1": 315, "symmetry": "B3u", "allowed_in": "infrared", "gruneisen_parameter": 0.8, "slope_cm-1_per_GPa": 1.4, "kinetic_energy_and_motion": "O 46%, Fe 46%"}, {"frequency_cm-1": 318, "symmetry": "Ag", "allowed_in": "Raman", "gruneisen_parameter": 1.03, "slope_cm-1_per_GPa": 1.8, "kinetic_energy_and_motion": "O 99%"}, {"frequency_cm-1": 323, "symmetry": "B1g", "allowed_in": "Raman", "gruneisen_parameter": 2.16, "slope_cm-1_per_GPa": 3.9, "kinetic_energy_and_motion": "O 97%"}, {"frequency_cm-1": 326, "symmetry": "B1u", "allowed_in": "infrared", "gruneisen_parameter": 1.74, "slope_cm-1_per_GPa": 3.1, "kinetic_energy_and_motion": "O 86%"}, {"frequency_cm-1": 358, "symmetry": "B3u", "allowed_in": "infrared", "gruneisen_parameter": 0.97, "slope_cm-1_per_GPa": 1.9, "kinetic_energy_and_motion": "O 90%"}, {"frequency_cm-1": 360, "symmetry": "B2g", "allowed_in": "Raman", "gruneisen_parameter": 1.1, "slope_cm-1_per_GPa": 2.2, "kinetic_energy_and_motion": "O 99%"}, {"frequency_cm-1": 385, "symmetry": "Ag", "allowed_in": "Raman", "gruneisen_parameter": 1.75, "slope_cm-1_per_GPa": 3.7, "kinetic_energy_and_motion": "O 100%; stretches Fe–O"}, {"frequency_cm-1": 389, "symmetry": "B1g", "allowed_in": "Raman", "gruneisen_parameter": 3.06, "slope_cm-1_per_GPa": 6.6, "kinetic_energy_and_motion": "O 100%; stretches Fe–O"}, {"frequency_cm-1": 392, "symmetry": "B3g", "allowed_in": "Raman", "gruneisen_parameter": 1.37, "slope_cm-1_per_GPa": 3.0, "kinetic_energy_and_motion": "O 100%"}, {"frequency_cm-1": 398, "symmetry": "Ag", "allowed_in": "Raman", "gruneisen_parameter": 2.21, "slope_cm-1_per_GPa": 4.9, "kinetic_energy_and_motion": "O 100%; stretches Fe–O"}, {"frequency_cm-1": 400, "symmetry": "B3g", "allowed_in": "Raman", "gruneisen_parameter": 2.9, "slope_cm-1_per_GPa": 6.4, "kinetic_energy_and_motion": "O 100%; stretches Fe–O"}, {"frequency_cm-1": 438, "symmetry": "B1u", "allowed_in": "infrared", "gruneisen_parameter": 1.17, "slope_cm-1_per_GPa": 2.8, "kinetic_energy_and_motion": "O 98%"}, {"frequency_cm-1": 449, "symmetry": "Au", "allowed_in": "neither Raman nor infrared", "gruneisen_parameter": 3.01, "slope_cm-1_per_GPa": 7.5, "kinetic_energy_and_motion": "O 95%; stretches Fe–O"}, {"frequency_cm-1": 454, "symmetry": "B2u", "allowed_in": "infrared", "gruneisen_parameter": 2.54, "slope_cm-1_per_GPa": 6.4, "kinetic_energy_and_motion": "O 97%; stretches Fe–O"}, {"frequency_cm-1": 462, "symmetry": "B3u", "allowed_in": "infrared", "gruneisen_parameter": 2.43, "slope_cm-1_per_GPa": 6.2, "kinetic_energy_and_motion": "O 97%; stretches Fe–O"}, {"frequency_cm-1": 482, "symmetry": "B2g", "allowed_in": "Raman", "gruneisen_parameter": 0.9, "slope_cm-1_per_GPa": 2.4, "kinetic_energy_and_motion": "O 100%"}, {"frequency_cm-1": 482, "symmetry": "Au", "allowed_in": "neither Raman nor infrared", "gruneisen_parameter": 2.35, "slope_cm-1_per_GPa": 6.3, "kinetic_energy_and_motion": "O 97%; stretches Fe–O"}, {"frequency_cm-1": 487, "symmetry": "B3u", "allowed_in": "infrared", "gruneisen_parameter": 0.85, "slope_cm-1_per_GPa": 2.3, "kinetic_energy_and_motion": "O 81%, Fe 19%"}, {"frequency_cm-1": 491, "symmetry": "B2u", "allowed_in": "infrared", "gruneisen_parameter": 2.37, "slope_cm-1_per_GPa": 6.4, "kinetic_energy_and_motion": "O 97%; stretches Fe–O"}, {"frequency_cm-1": 498, "symmetry": "B1u", "allowed_in": "infrared", "gruneisen_parameter": 1.66, "slope_cm-1_per_GPa": 4.6, "kinetic_energy_and_motion": "O 98%; stretches Fe–O"}, {"frequency_cm-1": 561, "symmetry": "B1g", "allowed_in": "Raman", "gruneisen_parameter": 1.73, "slope_cm-1_per_GPa": 5.4, "kinetic_energy_and_motion": "O 98%; stretches Fe–O"}, {"frequency_cm-1": 582, "symmetry": "B2g", "allowed_in": "Raman", "gruneisen_parameter": 1.67, "slope_cm-1_per_GPa": 5.4, "kinetic_energy_and_motion": "O 100%; stretches Fe–O"}, {"frequency_cm-1": 616, "symmetry": "B3g", "allowed_in": "Raman", "gruneisen_parameter": 1.7, "slope_cm-1_per_GPa": 5.8, "kinetic_energy_and_motion": "O 100%; stretches Fe–O"}], "bulk_modulus_GPa": 181, "percent_change_of_axes_for_1_percent_of_volume": {"a": 0.35, "b": 0.34, "c": 0.31}}, "measured": ["Measured on BiFeO3 (R3c): bulk modulus 100 GPa (powder, synchrotron XRD in a diamond anvil cell at room temperature)."], "structure": {"cell": {"a": 5.664, "b": 7.81, "c": 5.436}, "sites": [["Bi", "4c", 0.0484, 0.25, 0.4916], ["Fe", "4a", 0, 0, 0], ["O", "4c", 0.4719, 0.25, 0.5961], ["O", "8d", 0.1989, 0.5461, 0.6945]], "relaxed_in": "r²SCAN+U (U = 2.5 eV on Fe)", "starting_structure": "a calculated one from the Materials Project"}, "ground_state": {"method": "r²SCAN+U", "program": "dft", "energy_above_hull_meV_per_atom": 23, "magnetic_order": "antiferromagnetic"}, "notes_on_the_results": {"notes": ["The lowest frequency is too near zero to tell whether the crystal would distort, since for such a vibration a real one under 52 cm⁻¹ can't be told from an imaginary one.", "Its harmonic spectrum, by frozen waves, has a mode of 40i cm⁻¹ at q = (0, 1/2, 1/2), so the crystal may distort at 0 K, and all of this is for the undistorted structure.", "The remaining notes are on the crystal's structure and ground state.", "Another structure of this formula, a measured one (COD 2102909) in space group R3c, lies 19 meV per atom below the crystal."]}, "run_times": {"this_property": ["r²SCAN+U relaxation in a fixed cell, 6 runs (20 atoms, 180 k-points, spin-polarised): from 22 s (1 step) to 48 s (5 steps) on 16 vCPUs (AMD EPYC), summing to 3.5 min.", "r²SCAN+U finite-difference Γ-point phonons with their ground state, 3 runs (20 atoms, 72 k-points, spin-polarised): 5.7 to 7.8 min each on 16 vCPUs (AMD EPYC), summing to 21 min.", "Together these used 6.5 vCPU-hours."]}}